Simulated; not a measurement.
{"material": "amorphous SiO₂/largely crystalline HfO₂ with an oxide layer of 50% Tc and 50% Y, at 3.6×10¹⁴ cations/cm²", "family": "thinner and thicker dipole layers between amorphous silica and largely crystalline hafnia", "design": {"dopant": "Tc", "codopant": "Y", "share": 50, "cations": 4}, "added_cations_1e14_per_cm2": {"Tc": 1.81, "Y": 1.81}, "method": "Learned potentials made this structure. NEP89 quenched the two films, and PET-MAD relaxed them, and then, with every mass set to 25 u, melted the middle of the stack at 5000 K, held it at 3200 K for 4.5 ps, cooled it to 1400 K in 9 ps and then to 100 K, and relaxed it. r²SCAN at 500 eV (PAW, Γ point, dipole correction) then relaxed it for up to 12 steps, towards 0.12 eV/Å. Atoms tagged 0 stayed where the potentials put them, and those tagged 2 moved as one body. The undoped stacks' and crystalline oxides' values were calculated beforehand in the DFT code, with the same PAW files. A threshold shift is the vacuum step of a blank, which is the same stack with a layer of HfO₂, less this stack's. In trials with Tc alone, at eight cations a cell, no chain of bonds joined the silica to the hafnia in 8 of 11 cells. The shift of such a cell is that of two separate faces with the oxide between them, and not of a bonded gate stack. The blank's layer has as many cations as this one. What HSE06 adds to the blank is taken from a blank with eight. No cell was tested for whether bonds still join the silica to the hafnia.", "check_against_measurements": "At this dose the method failed its check. With La, Al and Y, mean shifts from the blank were 0.165 V off, where predicting no shift gives 0.166, though the three came out in the measured order. From the stack with no layer, which wasn't the check's zero, they were 0.05 V off. The measured values were interpolated or scaled from other doses, and the other elements and quantities are unchecked at this one. No measured shift was compared for Tc. Measured with Y alone, in other stacks: −0.14 V for 0.1 nm of its oxide, and −0.22 V for 0.7 nm (Zheng et al., IEEE Transactions on Electron Devices, 2022).", "limits": "There is no silicon channel, gate metal or fixed charge, and the layer was put at the interface by hand. The potentials have no explicit long-range electrostatics. PET-MAD's energies favour large dipoles more than r²SCAN's do, so it probably exaggerates differences between layers. The slab's free faces can set its gap. The melt's height is fixed by an assumed volume for each oxide, which the added thickness mostly repeats.", "note": "This is one small glass. Its step scatters from glass to glass by 0.6 to 1.2 V, depending on the layer, so only the mean of many is a prediction. A state's shares are as the DFT code divides it among the atoms, and another division would give other shares.", "zero_of_the_shifts": "The blank only adds HfO₂ to HfO₂, which should shift nothing, yet its vacuum step lies 0.21 ± 0.05 V from that of the stack with no layer, for an unknown cause. So the zero of these shifts is unsure by about that much, and those from the blank were mostly more negative than the measured ones.", "threshold_shift_of_all_cells_V": {"mean": -0.266, "standard_error": 0.083, "cells": 114, "mean_from_the_stack_with_no_layer": -0.044}, "r2SCAN": {"vacuum_step_hafnia_less_silica_eV": -1.859, "slab_gap_eV": 1.577, "highest_filled_state_shares": {"O": 0.95, "Si": 0.03, "Hf": 0.01, "Tc": 0.0, "Y": 0.01}, "lowest_empty_state_shares": {"O": 0.47, "Si": 0.0, "Hf": 0.02, "Tc": 0.5, "Y": 0.01}, "threshold_shift_V": -0.016, "largest_force_left_eV_per_angstrom": 0.081, "dopants": {"Tc": {"effective_coordination_number": 3.9, "oxygen_bond_angstrom": 1.731, "share_of_its_oxygens_on_Si": 0.12, "share_of_its_oxygens_on_Hf": 0.38}, "Y": {"effective_coordination_number": 4.41, "oxygen_bond_angstrom": 2.203, "share_of_its_oxygens_on_Si": 0.56, "share_of_its_oxygens_on_Hf": 0.44}}, "Si_O_Si_bridges": 43, "oxygens_on_one_Si": 10, "O_O_bonds": 0}, "structure_from_the_learned_potentials": {"cell_angstrom": [10.5, 10.5, 29.0], "elements": "O Si Si Si O O O Si O O O Si Si O Si O Si Si Si O Si O O Si O O O Si Si O O O O O Si O O Si O O Si O O O O Si O O Si O O O O Si O Si O O O Si Si O O Si O O O O O O O O Hf O O Hf O O O O Hf O O Hf Hf O Hf O O O Hf O Hf O O O O O Hf O Hf O O O Hf O O Hf O O Hf Hf O O Hf O O O O Hf Hf O O O O Hf O Hf O O Hf O O O Hf O O O Hf O Hf O O Hf O Tc O O O Y O O O O Tc O Y O", "tags": "11100011111001000110111001011001110001011000001100101011000001110010000121212211121221122211111221212111221211112122221122111122221211222222112111111111111111", "positions_angstrom": [[4.709, 2.112, 12.259], [4.358, 3.6, 11.647], [6.412, 7.338, 9.304], [1.159, 3.825, 6.102], [6.919, 7.622, 6.118], [6.469, 1.469, 6.339], [10.171, 4.238, 10.04], [9.323, 3.833, 11.353], [10.455, 10.414, 13.31], [7.447, 0.228, 11.206], [5.238, 10.37, 13.481], [8.874, 3.632, 6.428], [10.361, 4.846, 8.603], [2.119, 10.207, 17.577], [3.841, 4.795, 5.906], [1.033, 4.197, 7.689], [7.846, 0.888, 7.017], [8.241, 1.097, 10.142], [4.06, 9.151, 10.124], [4.77, 3.497, 5.507], [6.852, 5.643, 11.863], [9.822, 0.889, 10.068], [1.368, 8.496, 12.647], [8.081, 8.376, 7.002], [1.217, 0.791, 8.339], [8.313, 4.904, 12.015], [1.856, 8.238, 7.52], [2.463, 7.441, 12.012], [0.497, 10.482, 9.526], [8.982, 2.022, 6.721], [10.392, 9.069, 8.972], [5.626, 4.532, 12.014], [5.464, 8.374, 10.085], [6.663, 6.8, 12.925], [2.26, 1.358, 7.236], [3.602, 4.779, 7.505], [3.718, 9.927, 8.729], [3.592, 10.289, 16.862], [2.317, 4.683, 5.314], [8.314, 2.613, 10.898], [4.138, 0.593, 12.537], [7.567, 8.204, 8.561], [1.594, 2.268, 6.087], [10.159, 4.002, 5.476], [4.715, 6.122, 5.584], [6.066, 3.047, 6.39], [2.909, 3.891, 12.331], [4.205, 10.371, 11.122], [0.318, 7.854, 7.995], [0.245, 6.421, 8.769], [1.406, 10.368, 10.864], [8.157, 9.908, 6.46], [2.61, 0.422, 13.092], [4.162, 3.597, 8.448], [0.156, 3.77, 12.363], [1.51, 4.657, 12.57], [7.372, 3.883, 5.866], [3.384, 2.216, 8.049], [7.768, 0.681, 8.602], [3.17, 9.232, 7.353], [5.41, 7.195, 6.594], [4.109, 3.753, 10.045], [6.906, 6.203, 10.323], [1.299, 10.133, 12.471], [5.585, 6.609, 8.109], [2.811, 0.039, 6.46], [2.937, 8.046, 10.561], [9.612, 7.793, 6.874], [8.996, 4.578, 7.75], [4.389, 8.449, 6.662], [5.712, 3.369, 7.962], [3.692, 7.314, 13.015], [4.209, 0.055, 23.258], [10.106, 7.104, 19.137], [5.681, 0.056, 21.873], [2.882, 0.238, 19.599], [2.916, 8.813, 23.63], [8.202, 7.055, 21.678], [4.88, 7.572, 18.789], [7.16, 8.766, 20.042], [9.74, 8.9, 14.572], [8.205, 3.556, 21.68], [1.683, 7.658, 15.161], [4.209, 3.556, 23.26], [6.793, 5.309, 22.164], [4.215, 1.979, 19.223], [0.282, 5.084, 18.508], [5.676, 7.057, 21.87], [0.11, 1.806, 23.681], [0.11, 8.807, 23.683], [5.594, 1.565, 17.797], [9.876, 9.98, 19.116], [7.856, 3.688, 19.336], [7.162, 1.782, 19.93], [9.154, 7.026, 14.796], [2.956, 0.057, 21.672], [5.357, 8.805, 23.686], [2.003, 8.88, 19.924], [9.461, 3.556, 23.261], [1.928, 7.034, 17.895], [1.543, 5.31, 22.159], [1.748, 1.765, 20.043], [6.894, 10.484, 17.844], [3.343, 5.664, 16.121], [1.546, 1.808, 22.157], [0.425, 7.059, 21.868], [1.598, 6.064, 11.773], [6.796, 1.806, 22.166], [6.615, 1.657, 15.594], [10.268, 9.069, 16.427], [5.845, 8.588, 17.495], [8.158, 6.979, 19.483], [5.681, 3.557, 21.874], [4.121, 5.081, 19.41], [1.545, 8.808, 22.156], [0.43, 0.058, 21.867], [0.108, 5.308, 23.683], [5.354, 5.307, 23.686], [7.066, 5.369, 20.082], [2.897, 3.562, 19.49], [9.459, 7.057, 23.26], [8.207, 0.05, 21.68], [9.165, 2.576, 16.645], [8.519, 5.403, 17.97], [1.774, 3.886, 17.944], [8.074, 10.464, 19.53], [2.954, 3.558, 21.676], [9.464, 0.054, 23.26], [8.168, 5.309, 23.634], [8.17, 1.808, 23.635], [0.602, 8.707, 18.172], [2.914, 5.312, 23.63], [4.322, 9.096, 16.054], [6.774, 3.158, 17.678], [6.795, 8.807, 22.164], [2.95, 7.066, 21.674], [0.429, 3.559, 21.868], [2.918, 1.809, 23.629], [4.206, 7.058, 23.259], [5.358, 1.806, 23.686], [3.198, 6.802, 19.475], [7.775, 7.863, 17.705], [8.168, 8.806, 23.636], [7.981, 6.427, 16.202], [6.184, 7.262, 15.908], [1.782, 6.05, 15.664], [4.103, 1.256, 16.449], [9.772, 3.599, 19.311], [8.461, 2.556, 14.038], [7.283, 0.697, 13.238], [7.923, 9.537, 14.374], [7.4, 4.565, 15.469], [4.462, 10.127, 18.335], [1.614, 5.318, 20.08], [7.865, 2.882, 15.629], [0.268, 5.582, 16.486], [5.398, 8.124, 14.004], [1.52, 5.059, 14.18]]}, "structure_after_r2SCAN": {"cell_angstrom": [10.5, 10.5, 29.0], "elements": "O Si Si Si O O O Si O O O Si Si O Si O Si Si Si O Si O O Si O O O Si Si O O O O O Si O O Si O O Si O O O O Si O O Si O O O O Si O Si O O O Si Si O O Si O O O O O O O O Hf O O Hf O O O O Hf O O Hf Hf O Hf O O O Hf O Hf O O O O O Hf O Hf O O O Hf O O Hf O O Hf Hf O O Hf O O O O Hf Hf O O O O Hf O Hf O O Hf O O O Hf O O O Hf O Hf O O Hf O Tc O O O Y O O O O Tc O Y O", "tags": "11100011111001000110111001011001110001011000001100101011000001110010000121212211121221122211111221212111221211112122221122111122221211222222112111111111111111", "positions_angstrom": [[4.751, 2.152, 12.193], [4.364, 3.658, 11.632], [6.413, 7.338, 9.297], [1.159, 3.825, 6.102], [6.919, 7.622, 6.118], [6.469, 1.469, 6.339], [10.149, 4.207, 10.033], [9.345, 3.83, 11.379], [10.48, 10.548, 13.182], [7.403, 0.206, 11.187], [5.225, 10.461, 13.461], [8.874, 3.632, 6.428], [10.361, 4.846, 8.603], [2.238, 10.368, 17.432], [3.841, 4.795, 5.906], [1.033, 4.197, 7.689], [7.846, 0.888, 7.017], [8.237, 1.067, 10.147], [4.06, 9.142, 10.112], [4.77, 3.497, 5.507], [6.875, 5.668, 11.845], [9.814, 0.865, 10.078], [1.461, 8.601, 12.646], [8.081, 8.376, 7.002], [1.217, 0.791, 8.339], [8.311, 4.891, 12.017], [1.856, 8.238, 7.52], [2.488, 7.491, 12.002], [0.495, 10.482, 9.509], [8.982, 2.022, 6.721], [10.392, 9.069, 8.972], [5.634, 4.576, 12.013], [5.466, 8.368, 10.09], [6.711, 6.838, 12.895], [2.26, 1.358, 7.236], [3.602, 4.779, 7.505], [3.718, 9.927, 8.729], [3.694, 10.438, 16.687], [2.317, 4.683, 5.314], [8.342, 2.559, 11.001], [4.134, 0.652, 12.499], [7.567, 8.204, 8.561], [1.594, 2.268, 6.087], [10.159, 4.002, 5.476], [4.715, 6.122, 5.584], [6.066, 3.047, 6.39], [2.928, 3.937, 12.334], [4.194, 10.35, 11.13], [0.318, 7.854, 7.995], [0.245, 6.421, 8.769], [1.452, 10.397, 10.806], [8.157, 9.908, 6.46], [2.606, 0.563, 13.045], [4.162, 3.597, 8.448], [0.181, 3.825, 12.389], [1.536, 4.706, 12.625], [7.372, 3.883, 5.866], [3.384, 2.216, 8.049], [7.768, 0.681, 8.602], [3.17, 9.232, 7.353], [5.41, 7.195, 6.594], [4.102, 3.798, 10.038], [6.93, 6.206, 10.305], [1.344, 10.216, 12.409], [5.585, 6.609, 8.109], [2.811, 0.039, 6.46], [2.926, 8.04, 10.52], [9.612, 7.793, 6.874], [8.996, 4.578, 7.75], [4.389, 8.449, 6.662], [5.712, 3.369, 7.962], [3.756, 7.356, 12.951], [4.339, 0.258, 23.089], [10.207, 7.315, 19.002], [5.811, 0.259, 21.704], [3.024, 0.45, 19.423], [3.046, 9.015, 23.461], [8.332, 7.257, 21.509], [4.976, 7.786, 18.651], [7.262, 8.981, 19.867], [9.669, 9.209, 14.491], [8.335, 3.758, 21.51], [1.895, 7.708, 15.052], [4.339, 3.758, 23.091], [6.923, 5.511, 21.995], [4.295, 2.213, 18.952], [0.34, 5.31, 18.351], [5.806, 7.259, 21.701], [0.24, 2.008, 23.512], [0.24, 9.01, 23.514], [5.698, 1.757, 17.523], [9.978, 10.197, 18.951], [7.971, 3.89, 19.185], [7.28, 1.985, 19.78], [9.173, 7.322, 14.617], [3.086, 0.259, 21.503], [5.487, 9.007, 23.517], [2.12, 9.079, 19.756], [9.591, 3.758, 23.092], [2.017, 7.176, 17.715], [1.673, 5.513, 21.99], [1.878, 1.962, 19.867], [7.017, 10.698, 17.655], [3.502, 5.797, 16.082], [1.676, 2.01, 21.988], [0.555, 7.262, 21.699], [1.59, 6.125, 11.848], [6.926, 2.008, 21.997], [6.629, 1.934, 15.442], [10.388, 9.271, 16.296], [5.967, 8.774, 17.352], [8.257, 7.185, 19.338], [5.811, 3.759, 21.704], [4.213, 5.276, 19.225], [1.675, 9.011, 21.987], [0.56, 0.26, 21.698], [0.238, 5.51, 23.514], [5.484, 5.51, 23.517], [7.165, 5.57, 19.924], [2.97, 3.77, 19.284], [9.589, 7.259, 23.091], [8.337, 0.252, 21.511], [9.286, 2.695, 16.57], [8.612, 5.604, 17.865], [1.856, 4.157, 17.722], [8.174, 10.68, 19.356], [3.084, 3.761, 21.507], [9.594, 0.256, 23.09], [8.298, 5.511, 23.465], [8.3, 2.011, 23.466], [0.702, 8.913, 18.037], [3.044, 5.515, 23.46], [4.4, 9.204, 15.929], [6.933, 3.342, 17.491], [6.925, 9.009, 21.994], [3.08, 7.268, 21.505], [0.559, 3.761, 21.699], [3.048, 2.012, 23.46], [4.336, 7.261, 23.09], [5.488, 2.008, 23.517], [3.305, 6.99, 19.316], [7.9, 8.07, 17.553], [8.298, 9.008, 23.467], [8.112, 6.626, 16.061], [6.294, 7.404, 15.808], [1.915, 6.164, 15.676], [4.184, 1.389, 16.212], [9.882, 3.8, 19.175], [8.608, 2.6, 13.974], [7.171, 0.968, 13.129], [7.871, 9.883, 14.371], [7.668, 4.743, 15.301], [4.602, 10.347, 18.148], [1.712, 5.515, 19.911], [8.012, 3.044, 15.533], [0.246, 5.879, 16.358], [5.45, 8.214, 13.907], [1.608, 5.078, 14.243]]}, "run_times": ["melt and quench of 2 cells with the learned potential PET-MAD, 64 runs (158 atoms): 2,080 to 5,128 s each on 4 vCPUs (AMD EPYC, Intel Xeon).", "r²SCAN relaxation, 128 runs (158 atoms): 125 to 677 s each on 16 vCPUs (AMD EPYC, Intel Xeon).", "HSE06 single point, 3 runs (158 atoms): 720 to 1,061 s each on 16 vCPUs (AMD EPYC)."]}